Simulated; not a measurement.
{"formula": "ZrMnCuSi2", "space_group": "I-4m2", "property": "electric field gradients and quadrupole couplings", "method": {"name": "r²SCAN", "program": "dft", "known_error": "In our tests on 74 crystals, none a known magnet or with a U, 83 quadrupole couplings lay typically 10% from the measured ones, but small ones can be far off, and in four salts with nearly degenerate d orbitals Fe's Mössbauer splittings were mostly 1.6 to 3 times too large."}, "notes": ["The gradients are for atoms at rest. Vzz is the tensor's principal value of largest size. A coupling is the size of eQVzz/h, for the isotope's tabulated quadrupole moment Q (Stone, IAEA, INDC(NDS)-0833, 2021).", "The remaining notes are on the crystal's structure and ground state.", "r²SCAN can give a metal moments that are too large, or that the real one lacks, and can choose the wrong order."], "caution": "Some of these results are doubtful; see the notes after them.", "structure": {"cell": {"a": 3.742, "c": 10.454}, "sites": [["Zr", "2a", 0, 0, 0], ["Mn", "2c", 0, 0.5, 0.25], ["Cu", "2d", 0, 0.5, 0.75], ["Si", "4e", 0, 0, 0.3898]], "relaxed_in": "r²SCAN", "starting_structure": "a calculated one from the Open Quantum Materials Database"}, "values": {"sites": {"Zr": {"Vzz_1e21_V_per_m2": -0.6, "asymmetry": 0.32, "isotope": "91Zr", "quadrupole_coupling_size_MHz": 2.54, "highest_NQR_line_MHz": 0.748}, "Mn": {"Vzz_1e21_V_per_m2": -4.14, "asymmetry": 0.48, "isotope": "55Mn", "quadrupole_coupling_size_MHz": 33.0, "highest_NQR_line_MHz": 9.5}, "Cu": {"Vzz_1e21_V_per_m2": 0.66, "asymmetry": 0.75, "Vzz_axis": "along c", "isotope": "63Cu", "quadrupole_coupling_size_MHz": 3.52, "highest_NQR_line_MHz": 1.92}, "Si": {"Vzz_1e21_V_per_m2": -1.51, "asymmetry": 0.03}}}, "ground_state": {"method": "r²SCAN", "program": "dft", "energy_above_hull_meV_per_atom": 52, "magnetic_order": "antiferromagnetic"}, "notes_on_the_results": {"notes": ["By Löwdin's projections, Cu's d orbitals hold 9.68 electrons, and dxy + dx²−y² − (dxz + dyz)/2 − dz² is −0.02, with z along the axis of Vzz. These counts move charge from anions to cations, so they compare only between sites with like neighbours, and to about 0.03 electron. A positive imbalance makes Vzz more positive, but uneven p orbitals, which aren't counted, often outweigh it.", "At Zr, Mn and Si, a coarser mesh of k-points may change the gradient by up to a quarter, or by 0.04 × 10²¹ V/m² where it is small.", "The gradients are those of the magnetic state, whose order, uneven filling of the orbitals or slight distortion can give a site a gradient or an asymmetry that the structure's symmetry forbids. Where it makes a site's atoms differ, the largest is given. Vzz runs from −1.51 to −1.40 at Si. An NQR line leaves out the hyperfine field of that order, which would split it.", "The remaining notes are on the crystal's structure and ground state.", "In its magnetic order, a distortion strains the crystal by up to 0.6% and shifts atoms by up to 0.02 Å, which is averaged out in the structure that is given."]}, "run_times": {"this_property": ["r²SCAN single point with electric field gradients, 2 runs (10 atoms, spin-polarised): 2.0 min (1,512 k-points) and 2.4 min (3,240 k-points) on 16 vCPUs (Intel Xeon).", "r²SCAN single point (10 atoms, 588 k-points, spin-polarised): 29 s on 16 vCPUs (AMD EPYC).", "Together these used 78 vCPU-minutes."]}}